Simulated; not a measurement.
{"formula": "Zr2Fe2Al", "space_group": "Cmmm", "property": "magnetic moments under pressure", "method": {"name": "r²SCAN, from cells of slightly less and more volume with the shape and atoms relaxed, at 0 K", "program": "dft", "known_error": "In our tests of r²SCAN on three strongly magnetic metals, the net moment's fall with pressure was within 12% of the measured one in two of them, but three times too small in YFe₂, and in 29 crystals whose d ln m/d ln V was 1 or more, another meta-GGA found no magnetic order in half, and typically differed by a factor of two in the rest."}, "notes": ["The remaining notes are on the crystal's structure and ground state.", "r²SCAN puts the magnetic metals Cr, Fe and Co too low in energy beside many of their compounds, so one that has been made can seem unstable, most of all where that element is among its competing phases.", "r²SCAN can give a metal moments that are too large, or that the real one lacks, and can choose the wrong order."], "values": {"log_moment_slope_with_log_volume": 1.26, "hydrostatic_bulk_modulus_GPa": 117}, "structure": {"cell": {"a": 3.616, "b": 13.663, "c": 3.463}, "sites": [["Zr", "4i", 0, 0.1269, 0], ["Fe", "4j", 0, 0.3041, 0.5], ["Al", "2c", 0.5, 0, 0.5]], "relaxed_in": "r²SCAN", "starting_structure": "a guess, made by putting other elements into a structure that a learned potential had relaxed, and scaling its cell"}, "ground_state": {"method": "r²SCAN", "program": "dft", "energy_above_hull_meV_per_atom": 169, "magnetic_order": "ferromagnetic"}, "notes_on_the_results": {"notes": ["With 2% less and more volume (steps of 0.02 in ln V), and the shape and atoms relaxed, in the same magnetic order, the pressure changes by +2.44 and −2.24 GPa, which is a bulk modulus of 117 GPa. Each 1% of volume changes a by 0.30%, b by 0.28% and c by 0.42%.", "The integral of the spin density's size, which is 1.18 μB per atom, changes by −2.52% when squeezed and by +2.54% when stretched, so d ln m/d ln V is 1.26. The net moment changes by −0.028 and +0.029 μB per formula unit."]}, "run_times": {"this_property": ["r²SCAN relaxation in a fixed cell, 8 runs (5 atoms, 1,050 k-points, spin-polarised): from 13 s (1 step) to 36 s (4 steps) on 16 vCPUs (Intel Xeon), summing to 2.9 min."]}}